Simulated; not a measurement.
{"series": "On fluorinated α-Al₂O₃(0001), with 10.2 F per nm², TiCl₄ hands one Cl after another to one Al atom", "what_changes": "the number that the atom has already", "about": "These values are gathered from the members' own records, and the series may have further members that aren't given here. A pair of members is compared in the methods that have both. The methods disagree on it if two put it in opposite orders, each by more than any stated margin, and it's otherwise too close to tell if one is within that margin. Signs are counted likewise. A percentage is null where the mean size is within the margin. Agreement between methods doesn't show that they're right.", "quantities": [{"quantity": "the adsorption energy, in eV", "methods_and_checks": ["A model of a step in thermal atomic layer etching. Materials and reagents are varied systematically, so this pair needn't be a known or workable etch. A star marks what is bound to the surface. Each gas is the one written molecule, though some would condense or form dimers, as those of Al and Ga do strongly. Plane-wave PAW DFT on slabs in the DFT code, with no zero-point terms. A learned potential proposed the structures, r²SCAN+rVV10 converged them, and any other method is a single point on those. This sort missed our check against the temperatures at which chlorosilanes begin to exchange Cl for F on fluoride powders, which tests only an order. Over 14 cases, the path's highest point over the free reagent in r²SCAN+rVV10 put 16 of 22 like pairs (73%) in the measured order, where the mark was 75% and chance gives 50%. No other reagent or sort of surface was tested. Si(CH₃)₄, which doesn't react, lay above SiCl₄ on 5 of the 5 fluorides that have both values, where the mark was 5 of 6. No single step's measured barrier was found. RPBE has no dispersion term, so can put a state that dispersion binds, as it does a large adsorbed molecule, far too high. The methods' agreement is therefore also counted without it. A search with twice the effort and another seed led DFT to a highest saddle or a product over 0.1 eV lower in 8 of 28 repeated cases (by up to 1.19 eV), and to another sort of outcome in 3. On bare oxides alone, it found a lower one in 4 of 7. "], "members": [{"member": "0", "note": "F* + TiCl₄ → Cl* + TiFCl₃. The gas is bound as an adduct, by its Ti to the surface's F. A ligand has all but passed to the surface. It's on the prepared surface, which can rebuild to a lower form. Its own record lists a doubt.", "r²SCAN+rVV10": -0.86, "HSE06-D3(BJ)": -0.92, "rev-vdW-DF2": -0.63, "RPBE": 0.26, "ωB97M-V": -0.85}, {"member": "1", "note": "F* + TiCl₄ → Cl* + TiFCl₃. The gas is bound as an adduct, by its Ti to the surface's F. Its own record lists a doubt.", "r²SCAN+rVV10": -0.85, "HSE06-D3(BJ)": -0.92, "rev-vdW-DF2": -0.64, "RPBE": 0.23, "ωB97M-V": -0.83}, {"member": "2", "note": "F* + TiCl₄ → Cl* + TiFCl₃. The gas is bound as an adduct, by its Ti to the surface's F. Once the gas had left, the ligand moved to another atom. The forms with several ligands are from one search alone. Its starting surface may be metastable. Its own record lists a doubt.", "r²SCAN+rVV10": -0.85, "HSE06-D3(BJ)": -0.92, "rev-vdW-DF2": -0.64, "RPBE": 0.23, "ωB97M-V": -0.83}], "agreement": {"margin": 0.03, "all methods but RPBE": {"on_each_member's_sign": {"agree": 3, "disagree": 0}, "on_each_pair's_order": {"agree": 0, "disagree": 0, "too_close_to_tell": 3}}, "all methods": {"on_each_member's_sign": {"agree": 0, "disagree": 3}, "on_each_pair's_order": {"agree": 0, "disagree": 0, "too_close_to_tell": 3}}, "HSE06-D3(BJ) against r²SCAN+rVV10": {"on_each_member's_sign": {"agree": 3, "disagree": 0}, "on_each_pair's_order": {"agree": 0, "disagree": 0, "too_close_to_tell": 3}, "mean_difference": -0.0667, "mean_absolute_difference_as_percent_of_the_mean_size": 7.8, "mean_absolute_difference_in_changes_between_members_as_percent_of_their_mean_size": null}, "rev-vdW-DF2 against r²SCAN+rVV10": {"on_each_member's_sign": {"agree": 3, "disagree": 0}, "on_each_pair's_order": {"agree": 0, "disagree": 0, "too_close_to_tell": 3}, "mean_difference": 0.217, "mean_absolute_difference_as_percent_of_the_mean_size": 25.4, "mean_absolute_difference_in_changes_between_members_as_percent_of_their_mean_size": null}, "ωB97M-V against r²SCAN+rVV10": {"on_each_member's_sign": {"agree": 3, "disagree": 0}, "on_each_pair's_order": {"agree": 0, "disagree": 0, "too_close_to_tell": 3}, "mean_difference": 0.0167, "mean_absolute_difference_as_percent_of_the_mean_size": 2.0, "mean_absolute_difference_in_changes_between_members_as_percent_of_their_mean_size": null}, "RPBE against r²SCAN+rVV10": {"on_each_member's_sign": {"agree": 0, "disagree": 3}, "on_each_pair's_order": {"agree": 0, "disagree": 0, "too_close_to_tell": 3}, "mean_difference": 1.09, "mean_absolute_difference_as_percent_of_the_mean_size": 128.1, "mean_absolute_difference_in_changes_between_members_as_percent_of_their_mean_size": null}}}, {"quantity": "the reaction energy, in eV", "methods_and_checks": ["A model of a step in thermal atomic layer etching. Materials and reagents are varied systematically, so this pair needn't be a known or workable etch. A star marks what is bound to the surface. Each gas is the one written molecule, though some would condense or form dimers, as those of Al and Ga do strongly. Plane-wave PAW DFT on slabs in the DFT code, with no zero-point terms. A learned potential proposed the structures, r²SCAN+rVV10 converged them, and any other method is a single point on those. This sort missed our check against the temperatures at which chlorosilanes begin to exchange Cl for F on fluoride powders, which tests only an order. Over 14 cases, the path's highest point over the free reagent in r²SCAN+rVV10 put 16 of 22 like pairs (73%) in the measured order, where the mark was 75% and chance gives 50%. No other reagent or sort of surface was tested. Si(CH₃)₄, which doesn't react, lay above SiCl₄ on 5 of the 5 fluorides that have both values, where the mark was 5 of 6. No single step's measured barrier was found. RPBE has no dispersion term, so can put a state that dispersion binds, as it does a large adsorbed molecule, far too high. The methods' agreement is therefore also counted without it. A search with twice the effort and another seed led DFT to a highest saddle or a product over 0.1 eV lower in 8 of 28 repeated cases (by up to 1.19 eV), and to another sort of outcome in 3. On bare oxides alone, it found a lower one in 4 of 7. "], "members": [{"member": "0", "note": "F* + TiCl₄ → Cl* + TiFCl₃. It's on the prepared surface, which can rebuild to a lower form. Its own record lists a doubt.", "r²SCAN+rVV10": -0.01, "HSE06-D3(BJ)": -0.06, "rev-vdW-DF2": 0.0, "RPBE": 0.01, "ωB97M-V": -0.07}, {"member": "1", "note": "F* + TiCl₄ → Cl* + TiFCl₃. Its own record lists a doubt. ", "r²SCAN+rVV10": 1.07, "HSE06-D3(BJ)": 0.9, "rev-vdW-DF2": 1.04, "RPBE": 1.2, "ωB97M-V": 0.99}, {"member": "2", "note": "F* + TiCl₄ → Cl* + TiFCl₃. Once the gas had left, the ligand moved to another atom. A first search with the ligand held on the reacting atom put it 1.4 eV higher in r²SCAN+rVV10. The forms with several ligands are from one search alone. Its starting surface may be metastable. Its own record lists a doubt.", "r²SCAN+rVV10": -0.01, "HSE06-D3(BJ)": -0.07, "rev-vdW-DF2": 0.0, "RPBE": 0.01, "ωB97M-V": -0.07}], "agreement": {"margin": 0.03, "all methods but RPBE": {"on_each_member's_sign": {"agree": 1, "disagree": 0, "too_close_to_tell": 2}, "on_each_pair's_order": {"agree": 2, "disagree": 0, "too_close_to_tell": 1}}, "all methods": {"on_each_member's_sign": {"agree": 1, "disagree": 0, "too_close_to_tell": 2}, "on_each_pair's_order": {"agree": 2, "disagree": 0, "too_close_to_tell": 1}}, "HSE06-D3(BJ) against r²SCAN+rVV10": {"on_each_member's_sign": {"agree": 1, "disagree": 0, "too_close_to_tell": 2}, "on_each_pair's_order": {"agree": 2, "disagree": 0, "too_close_to_tell": 1}, "mean_difference": -0.0933, "mean_absolute_difference_as_percent_of_the_mean_size": 25.7, "mean_absolute_difference_in_changes_between_members_as_percent_of_their_mean_size": 11.1}, "rev-vdW-DF2 against r²SCAN+rVV10": {"on_each_member's_sign": {"agree": 1, "disagree": 0, "too_close_to_tell": 2}, "on_each_pair's_order": {"agree": 2, "disagree": 0, "too_close_to_tell": 1}, "mean_difference": -0.00333, "mean_absolute_difference_as_percent_of_the_mean_size": 4.6, "mean_absolute_difference_in_changes_between_members_as_percent_of_their_mean_size": 3.7}, "ωB97M-V against r²SCAN+rVV10": {"on_each_member's_sign": {"agree": 1, "disagree": 0, "too_close_to_tell": 2}, "on_each_pair's_order": {"agree": 2, "disagree": 0, "too_close_to_tell": 1}, "mean_difference": -0.0667, "mean_absolute_difference_as_percent_of_the_mean_size": 18.3, "mean_absolute_difference_in_changes_between_members_as_percent_of_their_mean_size": 1.9}, "RPBE against r²SCAN+rVV10": {"on_each_member's_sign": {"agree": 1, "disagree": 0, "too_close_to_tell": 2}, "on_each_pair's_order": {"agree": 2, "disagree": 0, "too_close_to_tell": 1}, "mean_difference": 0.0567, "mean_absolute_difference_as_percent_of_the_mean_size": 15.6, "mean_absolute_difference_in_changes_between_members_as_percent_of_their_mean_size": 10.2}}}]}